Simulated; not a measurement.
{"formula": "Ag2Zn", "space_group": "P-62m", "property": "optical response and colour of a metal", "method": {"name": "r²SCAN", "program": "dft", "known_error": "In our tests on 21 metals, its reflectance near 633 nm missed the measured one by 4 percentage points in the median, but by 19 to 28 in copper, TiN and AuAl₂, and in an earlier test by 38 in VN."}, "notes": ["The spectrum is that of independent particles, without local fields or spin–orbit coupling. The free electrons' damping isn't calculated, but taken as 0.1 eV. The transitions between bands are smeared by 0.1 eV, and their lifetimes, which would smooth peaks and dips, are left out.", "A reflectance is a flat surface's at normal incidence, and the colour is that of its mirror reflection in daylight. They and ε are means over polarisations. The film is free-standing and has that mean ε, and the sunlight is AM1.5G. The sphere is far smaller than the wavelength, and a value for a range is a mean over photon energy.", "r²SCAN puts the filled d bands of Ag too high, so any transitions from them begin too low, in a true metal by some tenths of an eV.", "The lowest plasmon is taken as the first energy at which ε₁ rises through zero with an ε₂ under 2, or under 5 if that zero is sharp. The strongest peak of energy loss can lie far higher."], "caution": "The crystal's structure or ground state is in some doubt; see the notes after the results.", "structure": {"cell": {"a": 7.497, "c": 2.985}, "sites": [["Ag", "3f", 0.371, 0, 0], ["Ag", "3g", 0.7048, 0, 0.5], ["Zn", "1a", 0, 0, 0], ["Zn", "2d", "1/3", "2/3", 0.5]], "relaxed_in": "r²SCAN", "starting_structure": "a calculated one from the Alexandria database"}, "values": {"unscreened_plasma_energy_of_free_electrons_eV": 7.4, "least_unscreened_plasma_energy_over_polarisations_eV": 7.29, "polarisation_of_plasmon_and_onset": "none, as they are those of the mean ε", "lowest_plasmon_eV": 7.29, "interband_onset_eV": null, "reflectance_percent": {"450 nm": 78, "550 nm": 79, "633 nm": 75, "650 nm": 75}, "permittivity_at_633_nm": {"ε1": -16, "ε2": 18}, "interband_ε2": {"0.5 eV": 62, "0.75 eV": 46, "1 eV": 29, "1.25 eV": 17, "1.5 eV": 15, "2 eV": 17, "3 eV": 4.3, "5 eV": 3.6}, "plasmonic_quality_−ε1/ε2_at_633_nm": 0.88, "colour_CIELAB": {"L*": 91, "a*": -2, "b*": 0, "C*": 2}, "sunlight_absorbed_by_an_opaque_piece_percent": 20, "daylight_through_a_10_nm_film_percent": 23, "width_of_hyperbolic_range_eV": 0.0, "absorption_of_a_small_sphere_in_water_um2_per_um3": {"400 to 700 nm": 14, "700 to 1350 nm": 3.2}, "mean_interband_ε2_from_800_to_2500_nm": 32}, "ground_state": {"method": "r²SCAN", "program": "dft", "energy_above_hull_meV_per_atom": 0, "magnetic_order": "none"}, "notes_on_the_results": {"notes": ["The free electrons' plasma energy is 7.40 eV (7.5 across c and 7.3 along c). With the transitions between bands, the lowest plasmon lies at 7.29 eV, where the mean ε₁ rises through zero and ε₂, with the free electrons' part, is 1.9. By axis, the lowest plasmons are: 7.29 eV across c and 7.30 eV (a zero at 1.57 eV is too damped) along c.", "The mean ε₂ of the transitions between bands is already over 1 at 0.3 eV, the lowest energy that is looked at, so no onset is given. A clear window, in which it stays under 1 just above the plasmon, is looked for only where the plasmon lies under 5 eV.", "At 633 nm, by axis, ε is −20 + 13i across c and −7.0 + 29i along c. Depending on the polarisation, it reflects 80% across c and 64% along c, a contrast of 16 points.", "The absorption of a small sphere of it in water has no strong, clear peak between 0.5 and 5 eV, but rises to 117 μm² per μm³ by 5 eV. The sphere's plasmon needs ε₁ near −3.5 and a small ε₂.", "From 1.58 eV to 1.68 eV, ε₁ is negative for one polarisation and positive for another. But to count as hyperbolic it has to be larger in size than ε₂ in both, and no such range is 0.05 eV wide. Within that stretch it comes nearest at 1.64 eV, where ε is −28 + 15i across c and 0.63 + 23i along c.", "The remaining notes are on the crystal's structure and ground state.", "Only estimates put some other structures of this formula higher, so one may still be lower. They rest partly on a stored DFT result in the DFT code's r²SCAN, and partly on structures that a learned potential relaxed, and DFT didn't."]}, "run_times": {"this_property": ["r²SCAN single point with independent-particle optics (9 atoms, 540 k-points, 122 bands, k·p interpolation between the k-points): 93 s on 4 vCPUs (AMD EPYC)."]}}